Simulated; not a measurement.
{"formula": "Cr4P3", "space_group": "C2/m", "property": "relaxed structure and formation energy", "method": {"name": "r²SCAN", "program": "dft", "known_error": "On magnetic metals in our tests, it missed measured formation enthalpies by 0.08 eV per atom and volumes by 2% on average. Its competing phases and elements may have used any of our builds. Put on one zero, their energies agreed within 0.13 meV per atom in nine of ten, but about one magnetic run in fifty ended in another state."}, "notes": ["The hull is built from a list of measured and predicted phases of these elements, in the same method. Most of those were relaxed by a learned potential and then loosely by DFT, which in a few left the potential's cell as it was.", "In our tests the cohesive energies of 22 transition metals missed by 0.4 eV per atom on average, and a compound carries its elements' errors in proportion.", "The states at the Fermi level are averaged over about 0.1 eV.", "A label such as Cr1 counts that element's sites, in the structure's order.", "The formation energy is relative to antiferromagnetic bcc Cr and black P (measured enthalpies usually start from red P or else from white P, which lies higher).", "r²SCAN puts the magnetic metals Cr, Fe and Co too low in energy beside many of their compounds, so one that has been made can seem unstable, most of all where that element is among its competing phases. In our tests, the formation energies of CoSb, Co₂P, Zr₂Co, HfCo₂, FeGe, FeSi and Cr₃Si lay about 0.1 to 0.2 eV per atom above measured ones, but those of Pt's alloys with Cr or Fe (CrPt₃, FePt, FePt₃ and Fe₃Pt) lay about as far below.", "r²SCAN can give a metal moments that are too large, or that the real one lacks, and can choose the wrong order.", "r²SCAN's large moments on Cr made several metals' volumes over 5% too large in our tests."], "caution": "Some of these results are doubtful; see the notes after them.", "values": {"formation_energy_eV_per_atom": -0.501, "energy_above_hull_meV_per_atom": 0, "cohesive_energy_eV_per_atom": 3.94, "band_gap_eV": 0.0, "states_at_fermi_level_per_eV_per_atom": 0.44, "unenhanced_sommerfeld_coefficient_mJ_per_K2_per_mol_of_atoms": 1.04, "density_g_per_cm3": 5.17, "volume_Å3_per_atom": 13.82, "magnetic_order": "antiferromagnetic", "kind_of_order_is_decided_in_this_method": true, "net_moment_μB_per_formula_unit": 0.0, "dimensions_of_bonding": 3, "is_polar": false, "nearest_neighbours_Å": {"Cr–P": 2.3}, "neighbours": {"Cr1 and Cr3": "6 P at 2.36 to 2.58 Å and 2 Cr at 2.70 to 2.94 Å [CrP₆ octahedron, angles 85 to 96°]", "Cr2": "4 P (2 at 2.30 and 2 at 2.39 Å) and 8 Cr (4 at 2.69 and 4 at 2.75 Å)", "Cr4": "5 P (1 at 2.39, 2 at 2.42 and 2 at 2.51 Å) and 6 Cr at 2.75 to 3.05 Å", "Cr5": "5 P (1 at 2.36, 2 at 2.40 and 2 at 2.45 Å) and 5 Cr at 2.69 to 2.98 Å", "P1": "7 Cr at 2.30 to 2.42 Å", "P2": "8 Cr at 2.39 to 2.58 Å", "P3": "6 Cr (1 at 2.36, 2 at 2.44 and 3 at 2.49 Å)"}, "lowest_mixture_of_other_formulas": [{"formula": "CrP", "space_group": "Pnma", "share_of_atoms": 0.571, "formation_energy_eV_per_atom": -0.571, "structure_is_from": "the Materials Project"}, {"formula": "Cr2P", "space_group": "P-62m", "share_of_atoms": 0.429, "formation_energy_eV_per_atom": -0.406, "structure_is_from": "the Materials Project"}], "energy_above_that_mixture_meV_per_atom": -1}, "structure": {"cell": {"a": 12.758, "b": 3.486, "c": 8.844, "beta": 100.48}, "sites": [["Cr", "2a", 0, 0, 0], ["Cr", "2c", 0, 0, 0.5], ["Cr", "4i", 0.2215, 0, 0.1677], ["Cr", "4i", 0.3462, 0, 0.5622], ["Cr", "4i", 0.4339, 0, 0.2716], ["P", "4i", 0.064, 0, 0.2731], ["P", "4i", 0.1777, 0, 0.6453], ["P", "4i", 0.3621, 0, 0.0064]], "relaxed_in": "r²SCAN", "before_relaxation": {"source": "a guess, made by putting other elements into another crystal's structure, and relaxing or resizing it with learned potentials", "space_group": "C2/m", "cell": {"a": 13.088, "b": 3.227, "c": 9.115, "beta": 101.03}, "sites": [["Cr", "2a", 0, 0, 0], ["Cr", "2c", 0, 0, 0.5], ["Cr", "4i", 0.2256, 0, 0.1722], ["Cr", "4i", 0.3428, 0, 0.5617], ["Cr", "4i", 0.4416, 0, 0.2673], ["P", "4i", 0.0709, 0, 0.2662], ["P", "4i", 0.1776, 0, 0.6498], ["P", "4i", 0.3582, 0, 0.0111]]}}, "notes_on_the_results": {"notes": ["DFT reaches this structure both by itself and after a learned potential has taken the relaxation's first steps. No distortion of lower symmetry was looked for, except any that an order of spins or orbitals brings, so the crystal may be unstable against one.", "Through its 4 to 6 P, each Cr shares faces with 0 to 2 Cr, edges with 6 to 11 Cr, and corners with 10 to 15 Cr (Cr–P–Cr 123 to 157°).", "Learned potentials relaxed some other structures of this formula and put them higher, and DFT didn't calculate them, so one may still be lower."]}, "run_times": {"relaxation_and_ground_state": ["The learned potential PET-OMat, first guess at the structure, which DFT may not use (14 atoms): 7 s on 4 vCPUs (AMD EPYC).", "r²SCAN single point, 2 runs (14 atoms, 60 k-points, spin-polarised): 3.9 to 6.4 min each on 4 vCPUs (AMD EPYC).", "r²SCAN single point, 7 runs (14 atoms, 240 k-points, spin-polarised, light settings): 60 s to 3.4 min each on 16 vCPUs (AMD EPYC), summing to 13 min.", "r²SCAN relaxation, 22 runs (spin-polarised): from 16 s (14 atoms, 225 k-points, 3 steps) to 86 s (28 atoms, 120 k-points, 9 steps) on 16 vCPUs, summing to 18 min.", "r²SCAN single point, 159 runs: from 4 s (14 atoms, 240 k-points, light settings) to 90 s (28 atoms, 120 k-points, spin-polarised, light settings) on 16 vCPUs (AMD EPYC), summing to 59 min.", "r²SCAN single point (14 atoms, 60 k-points, spin-polarised): 21 s on 4 vCPUs (AMD EPYC).", "r²SCAN single point with band energies (28 atoms, 240 k-points, bands at 184 k-points, spin-polarised): 97 s on 16 vCPUs (AMD EPYC).", "Together these used 25 vCPU-hours."]}}